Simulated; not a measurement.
{"formula": "Mg4ReN5", "space_group": "I4", "property": "refractive index and optical absorption", "method": {"name": "r²SCAN by independent particles, moved to HSE06's gap, without excitons, local fields, phonons or spin–orbit coupling", "program": "dft", "known_error": "In our tests on 54 crystals with direct gaps over 1.2 eV, it missed the refractive index measured below the gap by 3% on average, while Abbe numbers were about a quarter too high, and absorption near the edge was often only half the measured."}, "notes": ["If p, d or f levels of Re form a band edge, spin–orbit coupling mixes them, which can brighten a weak or forbidden transition, though not one that parity forbids, and can shrink the spread between polarisations.", "The onsets share the error of HSE06's gap. In our tests on 150 semiconductors to which it gave 1 to 4 eV, HSE06 missed the measured gap by 0.3 eV on average, and was up to about 1 eV too narrow in ionic ones.", "Coordinates of k are in the reciprocal axes of the conventional cell.", "The remaining notes are on the crystal's structure and ground state.", "The gap in r²SCAN is typically 20 to 30% too narrow, by our tests."], "caution": "Some of these results are doubtful; see the notes after them.", "values": {"refractive_index_at_long_wavelengths": 2.9, "electronic_permittivity": 8.43, "refractive_index_at_589_nm": 3.45, "refractive_index_at_589_nm_by_polarisation": {"across c": 3.72, "along c": 2.82}, "birefringence_at_long_wavelengths": 0.455, "birefringence_at_589_nm": 0.908, "abbe_number": null, "onset_of_direct_absorption_at_1_per_μm_eV": 2.34, "onset_above_band_gap_eV": 0.15, "onset_of_direct_absorption_at_10_per_μm_eV": 2.5, "direct_absorption_at_589_nm_per_μm": 0, "efficiency_of_an_ideal_solar_cell_0.5_μm_thick_by_direct_absorption_percent": 14.3}, "structure": {"cell": {"a": 6.733, "c": 4.515}, "sites": [["Mg", "8c", 0.0996, 0.3056, 0], ["Re", "2a", 0, 0, 0.4442], ["N", "2a", 0, 0, 0.0445], ["N", "8c", 0.0902, 0.2751, 0.5151]], "relaxed_in": "r²SCAN", "starting_structure": "a calculated one from the Alexandria database"}, "ground_state": {"method": "r²SCAN", "program": "dft", "energy_above_hull_meV_per_atom": 52, "magnetic_order": "none"}, "notes_on_the_results": {"notes": ["Every transition is moved up by 0.71 eV, which makes the least direct gap 2.34 eV, as in HSE06. The band gap in HSE06 is 2.19 eV, and without phonons nothing is absorbed between the two.", "The transition across r²SCAN's least direct gap, at a point near k = (0.67, 0.07, 0), is weak: its Kane energy 2|p|²/m is 0.16 eV, as a mean over polarisations (0.22 across c and 0.02 along c). The first transition at that point whose mean Kane energy is 1 eV or more lies 1.66 eV higher.", "Some polarisation reaches 1 per μm at 2.34 eV, and at 2.57 eV all of them do, a spread of 0.23 eV. By axis, it is first reached at 2.34 eV across c and 2.57 eV along c.", "Up to 9 eV, the mean ε₂, smoothed by 0.1 eV, has peaks of 13 at 3.1 eV and 6.4 at 8.0 eV.", "The mean index rises by 0.9376 from 656 to 486 nm, for an Abbe number of 2.6, which doesn't count, since the crystal absorbs at or near those wavelengths.", "Sunlight (AM1.5G) offers 10.7 mA/cm² above the band gap of 2.19 eV, of which a film 500 nm thick on a mirror, with no reflection at its front, absorbs 8.2 by direct transitions. With only the radiative loss of a perfect absorber with that gap, a film's efficiency would be 14.3%.", "Spin–orbit coupling, which is left out, narrows the least direct gap by 0.11 eV, and may move the onsets by as much.", "The remaining notes are on the crystal's structure and ground state.", "The crystal lies 52 meV per atom above another structure of this formula, one from our own calculations in space group P-1."]}, "run_times": {"this_property": ["HSE06 single point with band energies (10 atoms, 5×5×5 k-mesh, bands at 9 k-points): 22 s on 16 vCPUs (AMD EPYC).", "r²SCAN single point with independent-particle optics (10 atoms, 192 k-points, 48-point k-mesh for the optics, 71 bands, k·p interpolation between the k-points): 31 s on 4 vCPUs (Intel Xeon).", "r²SCAN single point with independent-particle optics (10 atoms, 192 k-points, 1 k-point for the optics, 19 empty bands): 17 s on 4 vCPUs (Intel Xeon).", "Together these used 9.1 vCPU-minutes."]}}